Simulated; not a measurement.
{"formula": "BiTeI", "space_group": "P3m1", "property": "the electronic and static permittivities, Born charges and optical vibrations at Γ", "method": {"name": "the dielectric response, starting from the crystal as relaxed in LDA", "program": "our DFT code", "run_in": "LDA", "as_run": ["Our DFT code calculated the response to a field and the vibrations at Γ by perturbation theory in LDA, for the relaxed crystal. The k-mesh may be coarse for the vibrations. It wasn't refined further, since a small error in their forces would change the static permittivity by under 4%."], "by_quantity": ["birefringence: LDA, of the electrons alone, at long wavelengths; in size", "refractive index: LDA, of the electrons alone, at long wavelengths"], "in_general": "Perturbation theory gives the electronic permittivity and, except in most magnets, the Born charges. Where it can't take the ground state's functional, another stands in. Harmonic vibrations give the ions' part. Against measurements, r²SCAN's electronic permittivity was typically 5% off (HSE06's 2%), at worst 31% high or 66% low, and the top frequency 3%. Across 120 crystals, r²SCAN's static permittivity was typically 4% off below 20, and 21% above. Our DFT code gives the electrons' response and force constants. A repeat uses VASP. Our own scripts take slopes where runs give only forces or Berry phases, impose symmetry and sum rules, find the modes, and apply Gonze and Lee's formulas.", "caveats": ["It is sometimes given in P3, a subgroup of this structure's P3m1."]}, "notes": ["Our DFT code calculated the response to a field and the vibrations at Γ by perturbation theory in LDA, for the relaxed crystal. The k-mesh may be coarse for the vibrations. It wasn't refined further, since a small error in their forces would change the static permittivity by under 4%."], "caution": "Some of these results are doubtful; see the notes after them.", "structure": {"cell": {"a": 4.3, "c": 6.682}, "sites": [["Bi", "1a", 0, 0, 0], ["Te", "1b", "1/3", "2/3", 0.2542], ["I", "1c", "2/3", "1/3", 0.6893]], "relaxed_in": "LDA", "starting_structure": "a calculated one from the Materials Project"}, "values": {"electronic_permittivity": 14.37, "static_permittivity": 29.2, "refractive_index": 3.79, "birefringence": 0.639, "lowest_optical_vibration_at_Γ_in_cm⁻¹": 66, "highest_vibration_at_Γ_without_the_longitudinal_shift_in_cm⁻¹": 152, "highest_vibration_at_Γ_with_the_longitudinal_shift_in_cm⁻¹": 154}, "notes_on_the_results": {"notes": ["Electronic permittivity ε∞, with the ions held: 15.93 in the plane of a and b and 11.24 along c, with a mean of 14.37. Well below the gap and above the vibrations, the mean gives a refractive index of 3.790, and the birefringence is 0.639, with the lower index for a field along c. In LDA, whose gaps are usually too narrow, the least direct gap is only 1.02 eV, and spin–orbit coupling is left out, so the index and the figures that follow from it may be far off.", "Born charges in e, as means over directions: Bi +4.37 (principal values +2.00, +5.56 and +5.56), Te −1.78 (principal values −2.71, −2.71 and +0.10), I −2.60 (principal values −2.84, −2.84 and −2.10). For a shift and a field along c they are +2.00, +0.10 and −2.10.", "Static permittivity, with the ions free and the cell held: 37.1 in the plane of a and b and 13.5 along c, with a mean of 29.2. Of the 14.8 that the ions add to the mean, 11.4 comes from the vibration at 66 cm⁻¹ (kinetic energy 67% I and 32% Bi) and 2.70 from that at 110 cm⁻¹ (72% Te and 23% Bi). The polar vibrations' mean frequency, weighted by what each adds and taken over inverse squares, is 72 cm⁻¹.", "Optical vibrations at Γ, without the longitudinal shift, in cm⁻¹: 66* (×2), 97*, 110* (×2), 152*. Those marked * are infrared-active. The lowest one's kinetic energy is 67% I and 32% Bi, and the highest one's 52% Te and 46% Bi. With the field that a long polar wave brings, the highest frequency in any direction is 154 cm⁻¹."], "on_the_method": {"caveats": ["In LDA, whose gaps are usually too narrow, the least direct gap is only 1.02 eV, and spin–orbit coupling is left out, so the index and the figures that follow from it may be far off."]}}, "run_times": {"this_calculation": ["Our DFT code, LDA DFPT Γ-point phonons, permittivity and Born charges with their ground state (3 atoms, 243 k-points, 400-point k-mesh for the field's response in a reduced basis): 3.1 min on 4 vCPUs (Intel Xeon)."]}}